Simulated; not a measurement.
{"formula": "NdTaO4", "space_group": "P2/c", "property": "refractive index and optical absorption", "method": {"name": "r²SCAN by independent particles, moved to HSE06's gap, without excitons, local fields, phonons or spin–orbit coupling", "program": "our DFT code"}, "notes": ["The 4f electrons of Nd are held in the core, so every transition from or to them is missing, and the real crystal can absorb light below these onsets.", "The onsets share the error of HSE06's gap. In our tests on 35 oxides of early transition metals to which it gave over 4 eV, HSE06's gap was always wider than the measured one, mostly an edge of absorption, by 1.0 eV on average.", "Coordinates of k are in the reciprocal axes of the conventional cell.", "The remaining notes are on the crystal's structure and ground state.", "Nd is calculated as trivalent, with its 4f electrons held in the core, so their moment and levels are left out. Its PAW file is pslibrary's, regenerated with an added f projector that was set by agreement with VASP.", "The gap in r²SCAN is usually too narrow, but the 4f levels that are left out, above all Pr's and Tb's, can really lie inside a wide gap, and make the real one narrower still.", "The ground state's values with spin–orbit coupling are our DFT code's without it, plus the changes that VASP finds in r²SCAN, since our DFT code can't add it with our PAW files that hold 4f electrons in the core."], "structure": {"cell": {"a": 5.249, "b": 5.609, "c": 5.436, "beta": 96.68}, "sites": [["Nd", "2e", 0, 0.2357, 0.25], ["Ta", "2f", 0.5, 0.6875, 0.25], ["O", "4g", 0.2574, 0.0935, 0.6107], ["O", "4g", 0.2752, 0.4384, 0.9903]], "relaxed_in": "r²SCAN", "starting_structure": "a calculated one from the Materials Project"}, "values": {"refractive_index_at_long_wavelengths": 2.04, "electronic_permittivity": 4.14, "refractive_index_at_589_nm": 2.07, "refractive_index_at_589_nm_by_polarisation": {"at 15° from c": 2.01, "along b": 2.05, "at 22° from a": 2.15}, "birefringence_at_long_wavelengths": 0.122, "birefringence_at_589_nm": 0.133, "abbe_number": 42, "onset_of_direct_absorption_at_1_per_μm_eV": 5.99, "onset_above_band_gap_eV": 0.4, "onset_of_direct_absorption_at_10_per_μm_eV": 6.24, "direct_absorption_at_589_nm_per_μm": 0, "efficiency_of_an_ideal_solar_cell_0.5_μm_thick_by_direct_absorption_percent": 0.0}, "measured": ["Measured on NdTaO4 (M-type fergusonite, I2/a, C2/c): electronic permittivity 4.57 (ceramic, 300 K, infrared reflectivity fit)."], "ground_state": {"method": "r²SCAN", "program": "our DFT code", "energy_above_hull_meV_per_atom": 0, "magnetic_order_without_4f_moments": "none"}, "notes_on_the_results": {"notes": ["Every transition is moved up by 1.12 eV, which makes the least direct gap 5.96 eV, as in HSE06. The band gap in HSE06 is 5.59 eV, and without phonons nothing is absorbed between the two.", "The transition across r²SCAN's least direct gap, at a point near k = (0.28, 0.5, 0.44), is forbidden or nearly so: its Kane energy 2|p|²/m is under 0.01 eV. The first transition at that point whose mean Kane energy is 1 eV or more lies 0.79 eV higher.", "Some polarisation reaches 1 per μm at 5.96 eV, and at 6.14 eV all of them do, a spread of 0.18 eV. The first polarisation lies along b and the last nearly perpendicular to the ab plane, 90° apart.", "Up to 13 eV, the mean ε₂, smoothed, has peaks of 5.2 at 7.0 eV and 5.9 at 10.5 eV."], "on_the_method": {"known_error": "We have no test with 4f electrons held in the core, and in our tests on 54 other crystals with direct gaps over 1.2 eV, it missed the refractive index measured below the gap by 3% on average."}}, "run_times": {"this_property": ["Our DFT code, HSE06 single point with band energies (12 atoms, 36 k-points, bands at 9 k-points): 57 s on 16 vCPUs (Intel Xeon 6975P-C).", "Our DFT code, r²SCAN single point with independent-particle optics, 2 runs (12 atoms, 108 k-points): 12 s (1 k-point for the optics, 43 empty bands) and 2.5 min (56 empty bands) on 4 vCPUs.", "Together these used 26 vCPU-minutes."]}}